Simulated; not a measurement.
{"formula": "Mn3O4", "space_group": "I4_1/amd", "property": "relaxed structure and ground state", "method": {"name": "optB88-vdW", "program": "VASP 6.6.1", "in_general": "The crystal is relaxed with density functional theory in VASP, a plane-wave PAW code, using optB88-vdW, a nonlocal van der Waals functional, with spin. DFT starts from a learned potential's guess (PET-MAD or PET-OMat) where that lies near the starting structure, and from the starting structure too where the guess goes far. A few collinear magnetic orders are tried wherever a moment survives, and the relaxation keeps the starting symmetry unless such an order lowers it. All this is at 0 K, for perfectly ordered crystals, without zero-point energy, spin–orbit coupling or a Hubbard U. VASP gives the energies, forces and stresses, and our own optimiser moves the atoms and the cell, with the stress corrected for the finite cutoff.", "caveats": ["This functional's exchange is a GGA's, which makes a magnetic insulator's gap far too narrow, or closes it. In our test rev-vdW-DF2 gave NiCl₂ 1.0 eV, where HSE06 gave 4.2."]}, "notes": ["This functional's exchange is a GGA's, which makes a magnetic insulator's gap far too narrow, or closes it. In our test rev-vdW-DF2 gave NiCl₂ 1.0 eV, where HSE06 gave 4.2."], "caution": "Some of these results are doubtful; see the notes after them.", "structure": {"origin_choice": 2, "cell": {"a": 5.752, "c": 9.41}, "sites": [["Mn", "4a", 0, 0.75, 0.125], ["Mn", "8d", 0, 0, 0.5], ["O", "16h", 0, 0.0253, 0.2557]], "relaxed_in": "optB88-vdW", "starting_structure": "a measured one from the Crystallography Open Database", "before_relaxation": {"space_group": "I4_1/amd", "origin_choice": 2, "cell": {"a": 5.769, "c": 9.46}, "sites": [["Mn", "4a", 0, 0.75, 0.125], ["Mn", "8d", 0, 0, 0.5], ["O", "16h", 0, 0.0277, 0.2592]]}}, "values": {"volume_Å3_per_atom": 11.12, "density_g_per_cm3": 4.88, "formation_energy_eV_per_atom": -1.857, "band_gap_eV": 0.79, "least_direct_gap_eV": 0.81, "magnetic_order": "antiferromagnetic", "net_spin_moment_μB_per_formula_unit": 0.0, "largest_atomic_spin_moment_μB": 3.72}, "measured": ["Measured at 295 K: a = 5.769 Å and c = 9.460 Å (Baron et al., American Mineralogist 83, 786, 1998; COD 9001963). The relaxed volume is 1.1% smaller. In the measured cell, the relaxed fractional coordinates put every atom within 0.04 Å of its measured place."], "notes_on_the_results": {"notes": ["Relaxed Mn₃O₄: space group I4_1/amd, 14 atoms in the primitive cell, 11.12 Å³ per atom, 4.88 g/cm³", "Neighbours: Mn1 has 4 O at 2.01 Å [MnO₄ tetrahedron, angles 104 to 112°]. Mn2 has 6 O (4 at 1.93 and 2 at 2.30 Å) [MnO₆ octahedron, uneven bonds, angles 84 to 96°]. O has 4 Mn (2 at 1.93, 1 at 2.01 and 1 at 2.30 Å). The shortest Mn–Mn distance is 2.88 Å.", "Formation energy: −1.857 eV per atom, from antiferromagnetic γ-Mn (space group I4/mmm, not its usual form) and O₂ molecules.", "Magnetism: antiferromagnetic, with no net moment. Spins are opposed in all of the Mn2–Mn2 pairs at 2.88 Å and in half at 3.11 Å. The spins form (110) layers 1.0 Å apart, two up and two down. The moments within atomic spheres, whose radii are about 0.4 of each atom's shortest bond and so grow with it, are Mn1 ±3.72, Mn2 ±3.07, O ±0.04 μB.", "This is the lowest state found from 16 collinear starts. On the structure relaxed from parallel spins, rougher runs with fewer k-points give the states these energies in meV per Mn, by the share of pairs that are opposed: this order (all of Mn2–Mn2 at 2.91 Å, half of Mn1–Mn2 at 3.46 Å and all of Mn1–Mn1 at 3.75 Å), −146; half of Mn2–Mn2 at 2.91 Å, 3/4 of Mn1–Mn2 at 3.46 Å and none of Mn1–Mn1 at 3.75 Å, −142; all of Mn2–Mn2 at 2.91 Å, half of Mn1–Mn2 at 3.46 Å and half of Mn1–Mn1 at 3.75 Å, −141; parallel, 0. With each relaxed and with the full k-points, this state lies 160 meV per Mn below parallel spins. The list leaves out further states, from −136 up. In the list, the state at 0 is a metal.", "By our own fit to the orders' energies, the couplings compete. So a non-collinear order, which this search leaves out, may be lower on the undistorted crystal, although this order's distortion can make up for that.", "This order strains the crystal by up to 0.7% and shifts atoms by up to 0.04 Å, which is averaged out in the structure above. Before that averaging, Mn2 has 6 O (4 at 1.91 to 1.96 and 2 at 2.30 to 2.31 Å).", "Band gap (optB88-vdW): 0.79 eV, indirect, from a point near k = (0.32, 0.32, 0) to a point near k = (0.5, 0.5, 0.33). The least direct gap is 0.81 eV, at a point near k = (0.5, 0.5, 0.33). Here k is in the reciprocal axes of the conventional cell."], "on_the_method": {"caveats": ["By our own fit to the orders' energies, the couplings compete. So a non-collinear order, which this search leaves out, may be lower on the undistorted crystal, although this order's distortion can make up for that."]}}, "run_times": {"this_calculation": ["VASP, optB88-vdW single point, 17 runs (14 atoms, spin-polarised): from 55 s (3×3×3 k-mesh, light settings) to 6.1 min (128 k-points) on 16 vCPUs (AMD EPYC), summing to 51 min.", "VASP, optB88-vdW single point, 7 runs (28 atoms, 64 k-points, spin-polarised): from 4.7 min to 9.3 min (both of those: light settings) on 32 vCPUs, summing to 47 min.", "The learned potential PET-OMat, finite-difference Hessian to precondition DFT's relaxation, 5 runs: from 10 s (14 atoms) to 13 s (28 atoms) on 4 vCPUs, summing to 54 s.", "VASP, optB88-vdW relaxation, 4 runs (14 atoms, spin-polarised): from 8.7 min (75 k-points, 5 steps) to 12 min (5×5×5 k-mesh, 4 steps) on 16 vCPUs, summing to 42 min.", "VASP, optB88-vdW relaxation (28 atoms, 36 k-points, spin-polarised, 4 steps): 24 min on 32 vCPUs (AMD EPYC).", "VASP, optB88-vdW single point with band energies (14 atoms, 128 k-points, bands at 308 k-points, spin-polarised): 19 min on 16 vCPUs (AMD EPYC).", "Together these used 68 vCPU-hours."]}}